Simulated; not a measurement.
{"material": "amorphous La₀.₆Zn₀.₄O₁.₃ on GaN", "family": "amorphous insulators on GaN and silicon carbide", "design": {"channel": "GaN", "host": "La", "guest": "Zn", "share": 0.4, "nitrogen": 0}, "what": "one cell of amorphous La₀.₆Zn₀.₄O₁.₃", "formula": "La28Zn19O61", "method": "Quenched from the melt with the learned potential PET-MAD, which also gave the vibrations, and relaxed with its cell in r²SCAN (our DFT code). The gap with vibrations is from one snapshot, so its difference from the gap at rest is noisy. A gap is at Γ. It passes over one filled level for every 20 anions, and up to as many empty ones that are spread over fewer than ten atoms. The optical permittivity is from r²SCAN in VASP.", "check_against_measurements": {"summary": "Barriers for holes were compared with 18 photoemission values from three groups, mostly of simple oxides on GaN. A change of insulator within one group's values was 0.63 eV off, against 1.03 eV for predicting no change, but among the metal oxides alone it was hardly better than predicting no change. Barriers for electrons failed the same check (1.6 eV off, no better than no change), and oxynitrides, the interface's own dipole and the other properties are unchecked.", "properties": {"barrier for holes": {"bar": "missed, with an error in a change of 0.63 eV, where 0.5 was allowed and predicting no change gives 1.03", "least_change_taken_as_resolved": "0.65 eV"}}, "failed": {"barrier for electrons": "an error in a change of 1.63 eV, against a bar of 0.50 and 1.60 for predicting no change"}}, "caveats": ["The hybrid's gaps of these glasses can miss those of real films by about 2 eV either way. Silica's is 9.9 eV against a measured 8.9 (Afanas'ev and Stesmans, 2000), and MgO's barriers on GaN are 2.3 eV for holes and 0.1 for electrons, against a measured 1.2 and 2.8 (Supardan and colleagues, 2019)."], "caution": "Some of these results are doubtful; see the notes after them.", "quench_ps": 14.7, "partly_crystallised": false, "density_g_cm3": 6.045, "optical_permittivity_zz": 4.223, "gap_ev": {"r2scan": 3.238, "hse06": 4.284, "dielectric_dependent_pbe0": 4.896, "dielectric_dependent_pbe0_with_vibrations": 4.576}, "cations": {"La": {"anions_around": 6.75, "median_bond_angstrom": 2.488}, "Zn": {"anions_around": 4.0, "median_bond_angstrom": 1.973}}, "largest_force_left_ev_angstrom": 0.028, "structure_from_learned_potential": {"lattice_angstrom": [[11.884, 0.0, 0.0], [0.0, 11.884, 0.0], [0.0, 0.0, 11.884]], "sites_fractional": [["O", 0.5601, 0.1892, 0.8464], ["O", 0.6075, 0.3807, 0.0461], ["O", 0.4043, 0.1123, 0.0395], ["Zn", 0.1666, 0.6378, 0.158], ["O", 0.6216, 0.035, 0.1148], ["O", 0.7635, 0.1096, 0.5821], ["Zn", 0.4748, 0.4818, 0.1024], ["Zn", 0.8635, 0.0689, 0.813], ["La", 0.3505, 0.9514, 0.6308], ["O", 0.5059, 0.3531, 0.655], ["La", 0.304, 0.4704, 0.3157], ["O", 0.8998, 0.9767, 0.1927], ["O", 0.3364, 0.6665, 0.3342], ["Zn", 0.9259, 0.6466, 0.4233], ["Zn", 0.0905, 0.1263, 0.0171], ["O", 0.6689, 0.7648, 0.5427], ["La", 0.9082, 0.6745, 0.1638], ["Zn", 0.4247, 0.1653, 0.7525], ["O", 0.9625, 0.5075, 0.362], ["O", 0.3038, 0.569, 0.126], ["La", 0.6676, 0.2448, 0.6869], ["La", 0.0891, 0.9237, 0.1846], ["La", 0.5236, 0.2143, 0.1596], ["Zn", 0.676, 0.5194, 0.2947], ["O", 0.8362, 0.9316, 0.7179], ["O", 0.1058, 0.4076, 0.7587], ["La", 0.1967, 0.7362, 0.4453], ["O", 0.9943, 0.7638, 0.7886], ["O", 0.0109, 0.7094, 0.5414], ["O", 0.7315, 0.9657, 0.3878], ["La", 0.711, 0.594, 0.6596], ["O", 0.8949, 0.5783, 0.9272], ["O", 0.5111, 0.6082, 0.9942], ["O", 0.7289, 0.2319, 0.2114], ["Zn", 0.9133, 0.1756, 0.6039], ["O", 0.3357, 0.2957, 0.8046], ["La", 0.9841, 0.3804, 0.2104], ["O", 0.2022, 0.5417, 0.4973], ["O", 0.06, 0.5226, 0.108], ["La", 0.9994, 0.901, 0.612], ["O", 0.1809, 0.9833, 0.0211], ["O", 0.1413, 0.341, 0.3222], ["O", 0.5218, 0.5412, 0.2455], ["Zn", 0.6105, 0.9626, 0.2593], ["La", 0.9172, 0.3989, 0.8428], ["La", 0.226, 0.4732, 0.949], ["La", 0.0463, 0.4268, 0.521], ["O", 0.1769, 0.8708, 0.6765], ["O", 0.5049, 0.1027, 0.6192], ["O", 0.054, 0.0945, 0.6187], ["Zn", 0.3795, 0.9956, 0.3275], ["O", 0.0324, 0.9543, 0.4094], ["La", 0.1173, 0.1427, 0.4352], ["La", 0.4295, 0.2159, 0.4724], ["O", 0.2216, 0.2771, 0.5651], ["O", 0.5144, 0.8925, 0.75], ["Zn", 0.3163, 0.2237, 0.9649], ["Zn", 0.3339, 0.9686, 0.0715], ["O", 0.8881, 0.3037, 0.0342], ["O", 0.4205, 0.4437, 0.4625], ["Zn", 0.6999, 0.795, 0.3869], ["O", 0.0943, 0.7351, 0.2579], ["La", 0.4336, 0.7285, 0.1613], ["La", 0.4935, 0.6668, 0.4613], ["O", 0.3118, 0.9026, 0.2215], ["O", 0.6788, 0.7006, 0.8237], ["O", 0.739, 0.0082, 0.9107], ["O", 0.9411, 0.2506, 0.4589], ["O", 0.8735, 0.2236, 0.7558], ["Zn", 0.7526, 0.3546, 0.1055], ["O", 0.1034, 0.1402, 0.1919], ["La", 0.3247, 0.4519, 0.6439], ["Zn", 0.8859, 0.9224, 0.3443], ["O", 0.0039, 0.7958, 0.0288], ["O", 0.6735, 0.5359, 0.4561], ["Zn", 0.9846, 0.6429, 0.69], ["O", 0.5143, 0.6002, 0.6529], ["O", 0.5618, 0.8074, 0.3005], ["O", 0.7897, 0.5011, 0.1809], ["Zn", 0.0305, 0.6569, 0.934], ["La", 0.6621, 0.9409, 0.6217], ["O", 0.2982, 0.0633, 0.7864], ["O", 0.709, 0.4336, 0.7999], ["La", 0.1629, 0.8587, 0.8751], ["O", 0.3621, 0.7833, 0.5364], ["La", 0.1585, 0.2111, 0.7527], ["O", 0.9079, 0.5111, 0.6543], ["O", 0.7588, 0.7389, 0.0615], ["O", 0.4124, 0.848, 0.9864], ["O", 0.3676, 0.2699, 0.2744], ["O", 0.8474, 0.7551, 0.3372], ["La", 0.7027, 0.5727, 0.9835], ["La", 0.5091, 0.3919, 0.8652], ["La", 0.7572, 0.167, 0.3923], ["La", 0.8169, 0.0975, 0.0726], ["O", 0.188, 0.6701, 0.9238], ["La", 0.4695, 0.7046, 0.8232], ["O", 0.6251, 0.2737, 0.4725], ["Zn", 0.2275, 0.2298, 0.2205], ["O", 0.1572, 0.2618, 0.9629], ["O", 0.5147, 0.0857, 0.3303], ["O", 0.9716, 0.05, 0.9348], ["Zn", 0.5731, 0.4223, 0.5109], ["La", 0.5427, 0.0003, 0.9268], ["O", 0.2983, 0.0537, 0.4547], ["La", 0.8325, 0.8263, 0.9019], ["O", 0.3828, 0.3657, 0.0307], ["O", 0.3628, 0.5286, 0.8208]]}, "structure_after_r2scan": {"lattice_angstrom": [[12.306, -0.322, -0.285], [-0.322, 12.003, 0.264], [-0.285, 0.264, 11.378]], "sites_fractional": [["O", 0.5317, 0.2135, 0.8749], ["O", 0.6152, 0.4155, 0.031], ["O", 0.3889, 0.1079, 0.0474], ["Zn", 0.1501, 0.646, 0.1568], ["O", 0.6164, 0.035, 0.0952], ["O", 0.7598, 0.087, 0.5789], ["Zn", 0.491, 0.4977, 0.0909], ["Zn", 0.8622, 0.0891, 0.7984], ["La", 0.3618, 0.9523, 0.6287], ["O", 0.4825, 0.3215, 0.6552], ["La", 0.3069, 0.4705, 0.3025], ["O", 0.9238, 0.9598, 0.1534], ["O", 0.3437, 0.665, 0.3405], ["Zn", 0.9227, 0.6305, 0.4819], ["Zn", 0.0867, 0.1137, 0.0353], ["O", 0.6673, 0.774, 0.5511], ["La", 0.9174, 0.6678, 0.2206], ["Zn", 0.4168, 0.19, 0.7423], ["O", 0.9565, 0.5136, 0.3771], ["O", 0.2791, 0.5871, 0.1078], ["La", 0.6634, 0.2208, 0.6972], ["La", 0.1136, 0.9113, 0.2103], ["La", 0.5177, 0.2284, 0.1403], ["Zn", 0.6654, 0.5254, 0.2996], ["O", 0.8656, 0.9374, 0.7482], ["O", 0.0832, 0.375, 0.7569], ["La", 0.2099, 0.7131, 0.4754], ["O", 0.0088, 0.7864, 0.8031], ["O", 0.0423, 0.7055, 0.5671], ["O", 0.748, 0.9731, 0.3365], ["La", 0.7291, 0.5929, 0.6695], ["O", 0.8652, 0.5709, 0.8868], ["O", 0.5153, 0.6375, 0.9948], ["O", 0.7147, 0.2367, 0.1975], ["Zn", 0.908, 0.16, 0.5786], ["O", 0.3134, 0.3094, 0.8103], ["La", 0.9699, 0.3765, 0.234], ["O", 0.1978, 0.5203, 0.498], ["O", 0.0304, 0.5282, 0.1192], ["La", 0.009, 0.893, 0.6174], ["O", 0.1472, 0.9661, 0.9931], ["O", 0.1435, 0.3363, 0.2919], ["O", 0.515, 0.5495, 0.2462], ["Zn", 0.601, 0.9614, 0.246], ["La", 0.9031, 0.388, 0.8417], ["La", 0.2257, 0.4598, 0.9361], ["La", 0.0393, 0.4113, 0.5438], ["O", 0.1929, 0.8657, 0.6774], ["O", 0.5084, 0.0991, 0.6262], ["O", 0.0455, 0.0911, 0.6151], ["Zn", 0.3794, 0.0147, 0.3088], ["O", 0.0358, 0.9564, 0.4014], ["La", 0.1228, 0.1448, 0.4214], ["La", 0.4381, 0.2193, 0.4631], ["O", 0.2037, 0.2737, 0.5689], ["O", 0.5109, 0.8939, 0.7618], ["Zn", 0.3272, 0.2312, 0.9631], ["Zn", 0.3013, 0.971, 0.0455], ["O", 0.8746, 0.3096, 0.0417], ["O", 0.4215, 0.4391, 0.4594], ["Zn", 0.7107, 0.8124, 0.3932], ["O", 0.1071, 0.7238, 0.2912], ["La", 0.4208, 0.7342, 0.1547], ["La", 0.5048, 0.6672, 0.4605], ["O", 0.3141, 0.9067, 0.2115], ["O", 0.6703, 0.7169, 0.8054], ["O", 0.7121, 0.0666, 0.8632], ["O", 0.9392, 0.2455, 0.4289], ["O", 0.8722, 0.2372, 0.72], ["Zn", 0.749, 0.3741, 0.1026], ["O", 0.1335, 0.1098, 0.2087], ["La", 0.3213, 0.4389, 0.6356], ["Zn", 0.8954, 0.9316, 0.3201], ["O", 0.0563, 0.7536, 0.053], ["O", 0.6672, 0.544, 0.4645], ["Zn", 0.0164, 0.6371, 0.7265], ["O", 0.5329, 0.5572, 0.6625], ["O", 0.5668, 0.8075, 0.2968], ["O", 0.7776, 0.5149, 0.1908], ["Zn", 0.9985, 0.6167, 0.9688], ["La", 0.6842, 0.9152, 0.6813], ["O", 0.3121, 0.0723, 0.7775], ["O", 0.7055, 0.4084, 0.7699], ["La", 0.1889, 0.8003, 0.8757], ["O", 0.3853, 0.7524, 0.5827], ["La", 0.1526, 0.192, 0.7558], ["O", 0.9128, 0.532, 0.6386], ["O", 0.8152, 0.7534, 0.0665], ["O", 0.3709, 0.8482, 0.9719], ["O", 0.3695, 0.2725, 0.2642], ["O", 0.8562, 0.7563, 0.3848], ["La", 0.7093, 0.6201, 0.9881], ["La", 0.5173, 0.4087, 0.8477], ["La", 0.7275, 0.1619, 0.3905], ["La", 0.7985, 0.1071, 0.0658], ["O", 0.117, 0.603, 0.8607], ["La", 0.4735, 0.7007, 0.7903], ["O", 0.6268, 0.2842, 0.4833], ["Zn", 0.2267, 0.2444, 0.1841], ["O", 0.1767, 0.2539, 0.0097], ["O", 0.524, 0.0915, 0.3192], ["O", 0.9526, 0.0912, 0.9429], ["Zn", 0.5693, 0.427, 0.5342], ["La", 0.5181, 0.0161, 0.9176], ["O", 0.3058, 0.0568, 0.4449], ["La", 0.9245, 0.8756, 0.9507], ["O", 0.3966, 0.3765, 0.0298], ["O", 0.3464, 0.5433, 0.8095]]}, "notes_on_the_results": {"known_limit": "Against 12 measured cases on GaN and SiC, ten of this method's conduction edges were within about 0.8 eV, as often high as low. MgO's was about 3 eV too low, and that of an oxide of Al and Ti 1.5 eV too high. So a change in the barrier for electrons between insulators was no better than predicting none. "}, "run_times": ["r²SCAN and HSE06 on the channel's crystal in our DFT code (4 atoms): 11 s on 16 vCPUs (Intel Xeon).", "melt, quench and vibrations of the glass with PET-MAD, 6 runs (108 atoms): 960 to 1,277 s each on 4 vCPUs (Intel Xeon).", "r²SCAN relaxation of the glass in our DFT code, 6 runs (108 atoms): 142 to 634 s each on 16 vCPUs (AMD EPYC).", "levels of the glass in our DFT code, once with HSE06 and twice with dielectric-dependent PBE0, 6 runs (108 atoms): 348 to 656 s each on 16 vCPUs (AMD EPYC, Intel Xeon).", "melt and quench of the insulator on the channel with PET-MAD, 10 runs (285 atoms): 551 to 1,093 s each on 16 vCPUs (Intel Xeon).", "r²SCAN relaxation of the stack in our DFT code, 10 runs (375 atoms): 330 to 702 s each on 16 vCPUs (AMD EPYC, Intel Xeon)."]}